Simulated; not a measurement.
{"formula": "Mn5ON4", "space_group": "Immm", "property": "band gap", "method": {"name": "HSE06, without phonons or spin–orbit coupling", "program": "dft", "known_error": "In our tests HSE06 left no gap in two magnets that are measured to have one of about 1 eV or more."}, "notes": ["The calculation keeps the crystal's symmetry, so it could miss a gap that needs orbitals or charges to order, or atoms to pair.", "The remaining notes are on the crystal's structure and ground state.", "r²SCAN can give a metal moments that are too large, or that the real one lacks, and can choose the wrong order.", "r²SCAN's large moments on Mn made several metals' volumes over 5% too large in our tests."], "caution": "The crystal's structure or ground state is in some doubt; see the notes after the results.", "values": {"band_gap_eV": 0.0}, "structure": {"cell": {"a": 2.98, "b": 4.256, "c": 14.968}, "sites": [["Mn", "2a", 0, 0, 0], ["Mn", "4i", 0, 0, 0.199], ["Mn", "4i", 0, 0, 0.3925], ["O", "2d", 0.5, 0, 0.5], ["N", "4j", 0.5, 0, 0.1016], ["N", "4j", 0.5, 0, 0.2968]], "relaxed_in": "r²SCAN", "starting_structure": "a guess, made by putting other elements into another crystal's structure, and relaxing or resizing it with learned potentials"}, "ground_state": {"method": "r²SCAN", "program": "dft", "energy_above_hull_meV_per_atom": 25, "band_gap_eV": 0.0, "magnetic_order": "antiferromagnetic"}, "notes_on_the_results": {"notes": ["The remaining notes are on the crystal's structure and ground state.", "In its magnetic order, a distortion strains the crystal by up to 0.6% and shifts atoms by up to 0.02 Å, which is averaged out in the structure that is given."]}, "run_times": {"this_property": ["HSE06 single point with band energies, 2 runs (20 atoms, 100 k-points, bands at 10 k-points, spin-polarised): 14 to 15 min each on 16 vCPUs (AMD EPYC).", "PBEsol+U single point, 6 runs (20 atoms, 15 k-points, spin-polarised): 7 to 10 s each on 4 vCPUs (AMD EPYC), summing to 53 s.", "PBEsol+U search for the lowest filling of the orbitals (20 atoms, 15 k-points, spin-polarised, light settings): 7 s on 4 vCPUs (AMD EPYC).", "Together these used 7.9 vCPU-hours."]}}